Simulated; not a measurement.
{"formula": "MoS2Br12", "space_group": "C2/m", "property": "effective masses", "method": {"name": "r²SCAN+U+rVV10 without spin–orbit coupling or phonons, as the bare bands' conductivity masses, averaged over each edge's carriers at 300 K", "program": "The DFT code and BoltzTraP2 26.3.1", "known_error": "We have no test on magnets or on crystals of molecules or on bands as narrow as its electrons', whose masses depend strongly on the functional and the U, and whose real carriers often hop as small polarons."}, "notes": ["A carrier's mass is the harmonic mean over directions.", "The distance to the next band is the least at one k-point, among the states within 0.1 eV of the edge.", "The moments are held in their order, which a real crystal may have lost at 300 K. Another order, even of nearly the same energy, can halve or double a heavy mass.", "Values are capped at 50 mₑ. A heavier mass is only rough, and the interpolation's noise can make it far too light.", "These masses can depend strongly on the U, and with the same U two codes differed by a quarter in one of our tests. Real carriers in such a crystal may hop as small polarons, which are left out.", "The remaining notes are on the crystal's structure and ground state.", "r²SCAN+U+rVV10 can choose the wrong magnetic order, or give one to a crystal that really has none.", "With a U, an order of the d orbitals can distort a crystal far more than it really does."], "caution": "The crystal's structure or ground state is in some doubt; see the notes after the results.", "values": {"electron_mass_mₑ": 33, "electron_masses_by_direction_mₑ": {"along a": 20, "along b": 25, "normal to the ab plane": "over 50"}, "electron_density_of_states_mass_mₑ": 9.9, "effective_density_of_conduction_states_at_300_K_per_cm3": 7.9e+20, "distance_to_the_next_conduction_band_of_its_spin_eV": 0.8, "hole_mass_mₑ": 2.1, "hole_masses_by_direction_mₑ": {"normal to the bc plane": 1.4, "along b": 2.2, "along c": 3.8}, "hole_density_of_states_mass_mₑ": 1.9, "effective_density_of_valence_states_at_300_K_per_cm3": 6.6e+19, "distance_to_the_next_valence_band_of_its_spin_eV": 0.1}, "structure": {"cell": {"a": 12.182, "b": 10.957, "c": 8.119, "beta": 93.8}, "sites": [["Mo", "2a", 0, 0, 0], ["S", "4i", 0.273, 0, 0.3093], ["Br", "4i", 0.2022, 0, 0.92], ["Br", "4i", 0.2411, 0, 0.5796], ["Br", "8j", 0.0551, 0.1621, 0.2132], ["Br", "8j", 0.1138, 0.3427, 0.7201]], "relaxed_in": "r²SCAN+U+rVV10 (U = 2.7 eV on Mo)", "starting_structure": "a calculated one, made by putting other elements into a structure from the Materials Project or the Crystallography Open Database and relaxing it with the learned potential PET-OMat"}, "ground_state": {"method": "r²SCAN+U+rVV10", "program": "dft", "energy_above_hull_meV_per_atom": 53, "magnetic_order": "antiferromagnetic", "kind_of_order_is_decided_in_this_method": false}, "notes_on_the_results": {"notes": ["Electrons: 19.8 mₑ along a, 25.2 along b and 770 normal to the ab plane, with a harmonic mean of 32.8. Their density-of-states mass, with all bands and valleys, is 9.94 mₑ. At the edge's own wavevector, the next band of its spin lies 1.24 eV higher. Among the states within 0.1 eV of the edge, that vertical distance falls to about 0.80 eV.", "The magnetic cell is twice as large as the crystal's primitive cell. That folds the bands, so the next band can be the same one, brought from another wavevector.", "The remaining notes are on the crystal's structure and ground state.", "The crystal's relaxation began in space group R-3m with 15 atoms in the primitive cell, and didn't keep that symmetry.", "The magnetic order is undecided, since the lowest states are too close to rank with confidence. The spins lie 8.1 Å or more apart and hardly couple, so they would be paramagnetic at all but the lowest temperatures.", "The gap depends on the order: in r²SCAN+U+rVV10 and on the same k-points, another state, with a net moment of 2.0 μB per formula unit, has a gap that is 0.09 eV narrower.", "The gap in r²SCAN+U+rVV10 may be too narrow, but a U on Mo or W can also open a gap in a crystal that is really a metal."]}, "run_times": {"this_property": ["r²SCAN+U+rVV10 single point with band energies, 5 runs (30 atoms, 48 k-points, spin-polarised): from 75 s (bands at 18 k-points) to 12 min (bands at 320 k-points) on 16 vCPUs, summing to 21 min.", "BoltzTraP2, band interpolation and Boltzmann transport (30 atoms, 16 bands, 382 irreducible k-points): 3 s on 4 vCPUs (AMD EPYC).", "Together these used 5.7 vCPU-hours."]}}